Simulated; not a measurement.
{"formula": "Dy(NO3)3", "space_group": "P2_1/c", "property": "relaxed structure and formation energy", "method": {"name": "r²SCAN+rVV10", "program": "our DFT code", "known_error": "On layered crystals in our tests, it missed measured formation enthalpies by 0.08 eV per atom and volumes by 1.9% on average. Its competing phases and elements may have used one too. Put on one zero, their energies agreed within 0.13 meV per atom in nine of ten, but about one magnetic run in fifty ended in another state."}, "notes": ["The hull is built from a list of measured and predicted phases of these elements, in the same method. Most of those were relaxed by a learned potential and then loosely by DFT, which in a few left the potential's cell as it was.", "A label such as N1 counts that element's sites, in the structure's order.", "The formation energy is relative to hcp Dy (taken without spin, though weak 5d moments would lower that metal by about 20 meV per atom in r²SCAN with 4f frozen), N₂ molecules and O₂ molecules.", "Our list of phases has no other structure of this formula, so none was compared.", "Dy is calculated as trivalent, with its 4f electrons held in the core, so their moment and levels are left out. Its PAW file is pslibrary's, regenerated with an added f projector that was set by agreement with VASP.", "Holding 4f in the core leaves false steps in formation energy from one lanthanide to the next. In our tests against measurement, and relative to La₂O₃, the sesquioxides in plain r²SCAN are bound too weakly by 0.4 eV for each Pr, 0.25 for Nd and 0.1 for Sm, and too strongly by up to 0.1 for Tb to Er and 0.2 for Tm. Gd's and Lu's, with 4f in the valence, are 0.15 and 0.2 too weak on that scale. The steps are smaller in alloys. The energy above the hull mostly cancels these steps. A frozen 4f shell overstates the lanthanides' contraction. In our r²SCAN tests against measured cells, insulators' volumes were typically 2% too large with Pr or Nd and 1 to 2% too small with Dy to Tm, against 0.5% too large with Y, La or Lu.", "The gap in r²SCAN+rVV10 is usually too narrow, but the 4f levels that are left out, above all Pr's and Tb's, can really lie inside a wide gap, and make the real one narrower still."], "structure": {"cell": {"a": 10.854, "b": 6.087, "c": 9.54, "beta": 93.05}, "sites": [["Dy", "4e", 0.2377, 0.1786, 0.2109], ["N", "4e", 0.0079, 0.1115, 0.6721], ["N", "4e", 0.2891, 0.7297, 0.1947], ["N", "4e", 0.3842, 0.2147, 0.9691], ["O", "4e", 0.0477, 0.2629, 0.0808], ["O", "4e", 0.0787, 0.0691, 0.7778], ["O", "4e", 0.0973, 0.5337, 0.8417], ["O", "4e", 0.2218, 0.6777, 0.601], ["O", "4e", 0.2651, 0.231, 0.9561], ["O", "4e", 0.3143, 0.5314, 0.1868], ["O", "4e", 0.3319, 0.6571, 0.7951], ["O", "4e", 0.4286, 0.1543, 0.0851], ["O", "4e", 0.4436, 0.2391, 0.3678]], "relaxed_in": "r²SCAN+rVV10", "before_relaxation": {"source": "a calculated one from the Materials Project", "space_group": "P2_1/c", "cell": {"a": 11.102, "b": 6.198, "c": 9.807, "beta": 91.49}, "sites": [["Dy", "4e", 0.2366, 0.1781, 0.2214], ["N", "4e", 0.0088, 0.1239, 0.6646], ["N", "4e", 0.2903, 0.7288, 0.2137], ["N", "4e", 0.3832, 0.2245, 0.9779], ["O", "4e", 0.0503, 0.2359, 0.0844], ["O", "4e", 0.0745, 0.0741, 0.7691], ["O", "4e", 0.0921, 0.5384, 0.8575], ["O", "4e", 0.2255, 0.6841, 0.6198], ["O", "4e", 0.2652, 0.2354, 0.9678], ["O", "4e", 0.3174, 0.5319, 0.2099], ["O", "4e", 0.3285, 0.6529, 0.8106], ["O", "4e", 0.4267, 0.1677, 0.092], ["O", "4e", 0.4423, 0.2293, 0.377]]}}, "values": {"formation_energy_eV_per_atom": -1.096, "energy_above_hull_meV_per_atom": 0, "band_gap_eV": 3.9, "gap_is_direct": true, "least_direct_gap_eV": 3.9, "density_g_per_cm3": 3.68, "volume_Å3_per_atom": 12.1, "magnetic_order_without_4f_moments": "none", "dimensions_of_bonding": 2, "is_polar": false, "nearest_neighbours_Å": {"N–O": 1.22, "Dy–O": 2.32}, "neighbours": {"Dy": "10 O at 2.32 to 2.65 Å", "N1, N2 and N3": "3 O at 1.22 to 1.30 Å", "O1, O2, O3, O4, O6, O7 and O8": "1 N at 1.24 to 1.26 Å and 1 Dy at 2.32 to 2.45 Å", "O5": "1 N at 1.30 Å and 2 Dy at 2.41 and 2.49 Å", "O9": "1 N at 1.22 Å and 1 Dy at 2.65 Å"}, "shortest_distances_of_other_pairs_Å": {"Dy–N": 2.79}, "lowest_mixture_of_other_formulas": [{"formula": "N2O4", "space_group": "Im-3", "share_of_atoms": 0.692, "formation_energy_eV_per_atom": -0.233, "structure_is_from": "the Materials Project"}, {"formula": "Dy2O2(O2)", "space_group": "C2/m", "share_of_atoms": 0.231, "formation_energy_eV_per_atom": -3.347, "structure_is_by_analogy": true}, {"formula": "O2", "space_group": "C2/m", "share_of_atoms": 0.077, "formation_energy_eV_per_atom": -0.068, "structure_is_from": "the Materials Project"}], "energy_above_that_mixture_meV_per_atom": -157}, "notes_on_the_results": {"notes": ["DFT reaches this structure both by itself and after a learned potential has taken the relaxation's first steps. No distortion of lower symmetry was looked for, except any that an order of spins or orbitals brings, so the crystal may be unstable against one.", "Through its 10 O, Dy shares edges with 4 N, and corners with 2 Dy and 2 N. Through their 3 O, N1 and N2 each share an edge with 1 Dy, and a corner with 1 Dy. Through its 3 O, N3 shares edges with 2 Dy.", "The strongest bonds, judged by their lengths, form layers, and the shortest contact between those is O–O at 2.91 Å.", "The relaxed crystal is itself among the listed phases, one from the Materials Project, and the Materials Project or the COD lists a sample in its space group.", "No moments survive from a start with parallel spins.", "The band gap is direct, at Γ."]}, "run_times": {"relaxation_and_ground_state": ["The learned potential PET-OMat, first guess at the structure, which DFT may not use (52 atoms): 19 s on 4 vCPUs (AMD EPYC).", "Our DFT code, r²SCAN+rVV10 single point, 2 runs (52 atoms, 16 k-points, spin-polarised): 17 to 20 s each on 16 vCPUs (AMD EPYC).", "Our DFT code, r²SCAN+rVV10 relaxation, 4 runs (52 atoms): from 16 s (12 k-points, 5 steps) to 33 s (16 k-points, 11 steps) on 16 vCPUs (AMD EPYC), summing to 1.7 min.", "Our DFT code, r²SCAN+rVV10 single point with band energies, 2 runs (52 atoms, 18 k-points): 15 s (bands at 5 k-points) and 36 s (bands at 66 k-points) on 16 vCPUs (AMD EPYC).", "Together these used 52 vCPU-minutes."]}}